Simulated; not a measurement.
{"formula": "PbCdInBr5", "space_group": "C2/c", "property": "relaxed structure and formation energy", "method": {"name": "r²SCAN+rVV10", "program": "dft"}, "notes": ["A learned potential took the relaxation's first steps, and DFT finished it. No distortion of lower symmetry was looked for, except any that an order of spins or orbitals brings, so the crystal may be unstable against one.", "The values with spin–orbit coupling rest on a further run, with no atom moved. All the others leave it out. In our tests on four compounds of Pb, formation energies lay 0.12 eV per atom below measured enthalpies on average without the coupling, and 0.03 below with it.", "The hull is built from a list of measured and predicted phases of these elements, in the same method. Most of those were relaxed by a learned potential and then loosely by DFT, which in a few left the potential's cell as it was.", "Without spin–orbit coupling, which lowers free atoms of Tl, Pb, Bi and Po, the cohesive energy is too high.", "A label such as Br1 counts that element's sites, in the structure's order.", "Our list of phases has no other structure of this formula, so none was compared.", "Without spin–orbit coupling, the gap in r²SCAN+rVV10 of a halide of Tl or Pb is typically about 10% too narrow.", "With spin–orbit coupling a gap in r²SCAN+rVV10 is usually too narrow, so it needn't be nearer the real one than the gap without."], "values": {"formation_energy_eV_per_atom": -0.893, "energy_above_hull_meV_per_atom": 86, "cohesive_energy_eV_per_atom": 2.7, "band_gap_eV": 3.04, "gap_is_direct": false, "least_direct_gap_eV": 3.13, "density_g_per_cm3": 4.84, "volume_Å3_per_atom": 35.8, "magnetic_order": "none", "formation_energy_with_spin_orbit_eV_per_atom": -0.853, "band_gap_with_spin_orbit_eV": 2.71, "least_direct_gap_with_spin_orbit_eV": 2.76, "dimensions_of_bonding": 3, "is_polar": false, "nearest_neighbours_Å": {"Cd–Br": 2.61, "Pb–Br": 2.94, "In–Br": 3.07}, "neighbours": {"Pb": "6 Br (2 at 2.94, 2 at 3.04 and 2 at 3.05 Å) [PbBr₆ octahedron, angles 79 to 101°]", "Cd": "4 Br (2 at 2.61 and 2 at 2.62 Å) [CdBr₄ tetrahedron, angles 99 to 117°]", "In": "5 Br (1 at 3.07, 2 at 3.23 and 2 at 3.56 Å) [4 more Br at 4.01 Å]", "Br1": "2 Pb at 2.94 Å and 1 In at 3.07 Å", "Br2": "1 Cd at 2.61 Å, 1 Pb at 3.04 Å and 1 In at 3.23 Å", "Br3": "1 Cd at 2.62 Å, 1 Pb at 3.05 Å (Cd–Br–Pb 122°) and 1 In at 3.56 Å"}, "lowest_mixture_of_other_formulas": [{"formula": "Pb2InBr5", "space_group": "P2_1/c", "share_of_atoms": 0.5, "formation_energy_eV_per_atom": -0.985, "structure_is_by_analogy": true}, {"formula": "CdInBr3", "space_group": "Pnma", "share_of_atoms": 0.312, "formation_energy_eV_per_atom": -0.927, "structure_is_from": "the Materials Project"}, {"formula": "CdBr2", "space_group": "P6_3mc", "share_of_atoms": 0.188, "formation_energy_eV_per_atom": -1.048, "structure_is_from": "the Materials Project"}], "energy_above_that_mixture_meV_per_atom": 86}, "structure": {"cell": {"a": 9.439, "b": 12.743, "c": 10.305, "beta": 112.45}, "sites": [["Pb", "4a", 0, 0, 0], ["Cd", "4e", 0, 0.3234, 0.25], ["In", "4e", 0, 0.6487, 0.25], ["Br", "4e", 0, 0.8896, 0.25], ["Br", "8f", 0.141, 0.2096, 0.1261], ["Br", "8f", 0.1781, 0.4312, 0.4674]], "relaxed_in": "r²SCAN+rVV10", "before_relaxation": {"source": "a calculated one from the Alexandria database", "space_group": "C2/c", "cell": {"a": 9.769, "b": 13.014, "c": 10.795, "beta": 113.97}, "sites": [["Pb", "4a", 0, 0, 0], ["Cd", "4e", 0, 0.3205, 0.25], ["In", "4e", 0, 0.6575, 0.25], ["Br", "4e", 0, 0.8998, 0.25], ["Br", "8f", 0.1335, 0.2096, 0.1262], ["Br", "8f", 0.1755, 0.4412, 0.4488]]}}, "notes_on_the_results": {"notes": ["Through its 6 Br, Pb shares edges with 2 In, and corners with 2 Pb (Pb–Br–Pb 123°), 4 Cd and 2 In. Through its 4 Br, Cd shares an edge with 1 In, and corners with 4 Pb and 2 In. Through its 5 Br, In shares edges with 2 Pb and 1 Cd, and corners with 2 Pb and 2 Cd.", "The formation energy is relative to fcc Pb, hcp Cd, fcc In and solid Br₂.", "No moments survive from a start with parallel spins.", "The band gap is indirect, from a point near k = (0, 0.35, 0) to the zone-boundary point k = (0.5, 0.5, −0.5). The least direct gap lies at a point near k = (0.33, 0.4, −0.42). Here k is in the reciprocal axes of the conventional cell."], "on_the_method": {"known_error": "On compounds with a large volume per atom in our tests, it missed measured formation enthalpies by 0.06 eV per atom and volumes by 1.7% on average. Its competing phases and elements may have used any of our builds. Put on one zero, their energies agreed within 0.13 meV per atom in nine of ten, but about one magnetic run in fifty ended in another state."}}, "run_times": {"relaxation_and_ground_state": ["The learned potential PET-MAD, first guess at the structure, which DFT may not use (16 atoms): 12 s on 4 vCPUs (AMD EPYC).", "r²SCAN+rVV10 single point (16 atoms, 18 k-points, spin-polarised): 8 s on 16 vCPUs (Intel Xeon).", "r²SCAN+rVV10 single point (16 atoms, 12 k-points): 15 s on 4 vCPUs (Intel Xeon).", "r²SCAN+rVV10 relaxation, 2 runs (16 atoms): 15 s (18 k-points, 8 steps) and 23 s (84 k-points, 2 steps) on 16 vCPUs (Intel Xeon).", "r²SCAN+rVV10 single point with band energies, 3 runs (16 atoms, 18 k-points): from 8 s (bands at 15 k-points) to 22 s (bands at 56 k-points) on 16 vCPUs (Intel Xeon), summing to 46 s.", "r²SCAN+rVV10+SOC single point with band energies, 2 runs (16 atoms, 12 k-points): 16 s (bands at 12 k-points) and 24 s (with a search for the band edges over many further k-points) on 16 vCPUs (Intel Xeon).", "Together these used 37 vCPU-minutes."]}}